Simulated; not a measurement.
{"formula": "Y2AgGa3", "space_group": "P3m1", "property": "Bader charges", "method": {"name": "r²SCAN, with Bader's analysis of the density", "program": "our DFT code", "known_error": "In our tests on over 100 crystals, our DFT code's and VASP's mean charges of an element differed by 0.01 e in the median, and by about 0.3 e at most, in perchlorates, where our DFT code's match a calculation with all the electrons."}, "notes": ["Sites are numbered by element in the order of the structure's list, and are given only where an element's atoms differ by 0.05 e or more.", "A Bader charge is not an oxidation state: in a salt it's usually smaller, and in an alloy it also counts how the atoms share the space.", "Our own script averages the atoms' charges, and gives any maximum of the density on a bond between two like atoms of a non-metal or metalloid to those atoms.", "Electrons between the atoms, as in an electride, count as an atom's unless the density has a maximum there."], "caution": "The crystal's structure or ground state is in some doubt; see the notes after the results.", "structure": {"cell": {"a": 4.461, "c": 7.268}, "sites": [["Y", "1a", 0, 0, 0], ["Y", "1a", 0, 0, 0.481], ["Ag", "1b", "1/3", "2/3", 0.2077], ["Ga", "1b", "1/3", "2/3", 0.7857], ["Ga", "1c", "2/3", "1/3", 0.2715], ["Ga", "1c", "2/3", "1/3", 0.6906]], "relaxed_in": "r²SCAN", "starting_structure": "a calculated one from the Materials Project"}, "values": {"mean_charges_e": {"Y": 1.62, "Ag": -1.05, "Ga": -0.73}, "charges_of_unlike_sites_e": {"Ga1": -0.8, "Ga2": -0.63, "Ga3": -0.77}, "mean_basin_volumes_Å3": {"Y": 16.3, "Ag": 23.9, "Ga": 22.9}}, "ground_state": {"method": "r²SCAN", "program": "our DFT code", "energy_above_hull_meV_per_atom": 27, "magnetic_order": "none"}, "notes_on_the_results": {"notes": ["The remaining notes are on the crystal's structure and ground state.", "Another structure of this formula, one built by analogy with a form of Er₂CoGa₃, in space group P6_3/mmc, lies 9 meV per atom below the crystal."]}, "run_times": {"this_property": ["Our DFT code, r²SCAN single point with Bader charges (6 atoms, 847 k-points): 22 s on 4 vCPUs (Intel Xeon)."]}}